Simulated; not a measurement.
{"material": "amorphous SiO₂/largely crystalline HfO₂ with an oxide layer of 50% Sc and 50% Zr", "family": "dipole layers between amorphous silica and largely crystalline hafnia", "design": {"dopant": "Sc", "codopant": "Zr", "share": 50}, "added_cations_1e14_per_cm2": {"Sc": 3.63, "Zr": 3.63}, "method": "Learned potentials made this structure. NEP89 quenched the two films, and PET-MAD relaxed them, and then, with every mass set to 25 u, melted the middle of the stack at 5000 K, held it at 3200 K for 4.5 ps, cooled it to 1400 K in 9 ps and then to 100 K, and relaxed it. r²SCAN at 500 eV (PAW, Γ point, dipole correction) then relaxed it for up to 12 steps, towards 0.12 eV/Å. Atoms tagged 0 stayed where the potentials put them, and those tagged 2 moved as one body. The undoped stacks' and crystalline oxides' values were calculated beforehand in the DFT code, with the same PAW files. A threshold shift is the vacuum step of a blank, which is the same stack with a layer of HfO₂, less this stack's.", "check_against_measurements": "This method missed its check: for six elements, differences between mean shifts were 0.32 V off, where 0.25 was allowed and predicting no change gives 0.44. That supports a large change's direction, and not its size. The other quantities are unchecked. Measured with Sc alone, in other stacks: −0.05 V for a whole film of its oxide, with fixed charge taken out (Adachi et al., ECS Transactions 11(4), 157, 2007). No measured shift was compared for Zr.", "limits": "There is no silicon channel, gate metal or fixed charge, and the layer was put at the interface by hand. The potentials have no explicit long-range electrostatics. PET-MAD's energies favour large dipoles more than r²SCAN's do, so it probably exaggerates differences between layers. The slab's free faces can set its gap. The melt's height is fixed by an assumed volume for each oxide, which the added thickness mostly repeats.", "note": "This is one small glass. Its step scatters from glass to glass by 0.6 to 1.2 V, depending on the layer, so only the mean of many is a prediction. A state's shares are as the DFT code divides it among the atoms, and another division would give other shares.", "zero_of_the_shifts": "The blank only adds HfO₂ to HfO₂, which should shift nothing, yet its vacuum step lies 0.26 ± 0.05 V from that of the stack with no layer, for an unknown cause. So the zero of these shifts is unsure by about that much, and those from the blank were mostly more negative than the measured ones. This layer's mean shift is negative from the blank and positive from the stack with no layer, so the calculation doesn't show which way it moves a threshold.", "threshold_shift_of_all_cells_V": {"mean": -0.01, "standard_error": 0.059, "cells": 127, "mean_from_the_stack_with_no_layer": 0.251}, "r2SCAN": {"vacuum_step_hafnia_less_silica_eV": -1.561, "slab_gap_eV": 3.847, "highest_filled_state_shares": {"Si": 0.0, "O": 0.93, "Hf": 0.06, "Zr": 0.0, "Sc": 0.0}, "lowest_empty_state_shares": {"Si": 0.01, "O": 0.43, "Hf": 0.4, "Zr": 0.03, "Sc": 0.13}, "threshold_shift_V": -0.371, "largest_force_left_eV_per_angstrom": 0.323, "dopants": {"Sc": {"effective_coordination_number": 4.58, "oxygen_bond_angstrom": 2.054, "share_of_its_oxygens_on_Si": 0.16, "share_of_its_oxygens_on_Hf": 0.79}, "Zr": {"effective_coordination_number": 4.8, "oxygen_bond_angstrom": 2.051, "share_of_its_oxygens_on_Si": 0.4, "share_of_its_oxygens_on_Hf": 0.47}}, "Si_O_Si_bridges": 42, "oxygens_on_one_Si": 12, "O_O_bonds": 0}, "structure_from_the_learned_potentials": {"cell_angstrom": [10.5, 10.5, 29.0], "elements": "Si O O O O Si Si O O O Si O Si O O Si Si O Si Si O O O O O O O Si O O Si O O O O O O O Si O Si Si O O Si O Si O O O O Si O O O O Si O O O Si O O Si O O Si O O Si Si Si O Hf Hf O O O O O O O O Hf O Hf O O O O O Hf O Hf O Hf O O O O O Hf Hf O O Hf Hf O O O O O Hf Hf O O O O Hf Hf O O O O Hf Hf O O O O Hf Hf O O Hf Hf O Hf Hf O O O Hf O Zr O Zr O Sc O O Sc O Sc O O O O Zr O O Sc O O Zr O", "tags": "0000010110110111001010101011001011000011011001010110110111100001101001002212221211111122212121211221211122121112221111221221121112222221122122111111111111111111111111", "positions_angstrom": [[2.89, 8.423, 5.806], [7.888, 6.806, 6.154], [8.286, 2.009, 7.132], [9.665, 8.575, 5.658], [4.387, 8.602, 5.23], [8.795, 10.044, 13.156], [6.776, 9.222, 8.687], [4.269, 3.488, 9.797], [8.047, 3.404, 12.151], [8.072, 8.752, 7.823], [4.651, 1.772, 17.34], [9.719, 4.296, 10.346], [1.938, 3.24, 6.873], [7.337, 10.497, 9.505], [7.95, 5.95, 12.956], [8.812, 5.568, 9.93], [1.843, 8.073, 8.347], [3.144, 2.26, 6.393], [8.98, 7.126, 12.423], [1.388, 6.0, 6.348], [6.245, 1.978, 10.583], [4.971, 0.527, 5.64], [2.332, 9.452, 12.385], [1.742, 9.541, 5.448], [7.286, 5.291, 10.485], [8.966, 5.626, 8.342], [9.261, 6.875, 10.818], [7.208, 4.802, 12.028], [0.643, 9.047, 7.806], [0.4, 2.81, 6.568], [0.644, 1.281, 10.052], [2.182, 4.626, 6.11], [10.365, 7.058, 13.25], [7.032, 2.916, 15.009], [7.006, 9.18, 5.395], [5.868, 2.868, 6.085], [1.496, 6.551, 7.879], [10.315, 5.756, 6.05], [2.31, 9.32, 10.77], [6.118, 8.243, 9.812], [8.16, 8.385, 6.229], [6.964, 0.562, 10.984], [8.24, 0.558, 11.981], [10.125, 0.452, 6.178], [8.85, 5.644, 6.719], [2.141, 1.918, 10.328], [0.329, 9.528, 6.268], [1.955, 7.966, 9.946], [4.987, 1.571, 8.144], [10.396, 9.895, 13.392], [1.05, 10.246, 10.334], [9.874, 1.693, 7.15], [10.241, 1.949, 11.219], [5.936, 10.061, 11.726], [2.157, 7.042, 5.37], [4.966, 7.636, 12.167], [5.198, 8.78, 11.063], [2.245, 4.405, 11.174], [8.27, 8.55, 12.715], [5.635, 9.435, 7.56], [4.702, 1.822, 6.552], [6.578, 3.609, 8.446], [3.113, 8.473, 7.423], [9.639, 3.384, 11.698], [8.142, 0.096, 14.545], [1.97, 3.516, 8.458], [2.651, 3.446, 9.958], [10.328, 1.296, 8.634], [8.047, 4.34, 6.254], [5.534, 2.644, 9.269], [7.188, 3.207, 6.976], [5.518, 9.542, 5.947], [3.451, 2.114, 21.942], [10.45, 0.644, 23.335], [0.279, 6.262, 16.612], [6.946, 2.114, 21.946], [5.195, 4.601, 23.712], [5.201, 7.042, 23.763], [3.756, 8.113, 17.883], [5.202, 9.851, 23.708], [1.42, 3.391, 19.917], [6.45, 7.69, 17.711], [5.11, 8.462, 20.122], [3.428, 7.436, 19.73], [10.467, 4.557, 18.034], [0.075, 9.526, 19.54], [10.447, 4.642, 21.755], [10.445, 7.365, 21.95], [10.455, 9.893, 21.751], [1.909, 2.544, 14.129], [1.703, 9.848, 23.706], [4.997, 6.318, 17.021], [3.448, 4.642, 21.756], [3.449, 4.179, 19.363], [10.448, 2.116, 21.949], [6.846, 4.656, 19.636], [2.114, 5.863, 19.688], [3.448, 7.363, 21.952], [8.696, 4.601, 23.71], [8.776, 8.694, 19.837], [6.953, 7.361, 21.944], [0.156, 2.5, 18.388], [7.677, 1.252, 16.045], [8.521, 5.894, 19.747], [1.702, 1.79, 23.758], [3.451, 0.644, 23.333], [2.447, 3.575, 15.879], [8.694, 7.046, 23.77], [4.439, 1.59, 13.236], [6.044, 0.441, 19.614], [8.857, 6.339, 16.364], [3.454, 9.888, 21.751], [6.949, 5.895, 23.339], [8.697, 3.231, 22.237], [3.403, 4.896, 17.284], [1.364, 2.321, 16.945], [1.07, 10.027, 17.916], [6.715, 4.997, 17.651], [6.947, 0.646, 23.338], [8.698, 8.481, 22.235], [4.289, 2.456, 15.873], [1.696, 4.598, 23.711], [8.702, 9.854, 23.703], [10.497, 7.175, 18.48], [0.139, 5.491, 19.775], [1.698, 8.479, 22.234], [4.378, 0.142, 17.244], [7.45, 10.314, 17.52], [1.123, 4.98, 15.366], [5.196, 1.794, 23.765], [5.197, 3.233, 22.237], [5.201, 8.479, 22.236], [1.692, 7.04, 23.764], [6.949, 9.891, 21.754], [10.444, 5.894, 23.34], [5.627, 9.444, 18.407], [1.748, 8.535, 20.169], [1.699, 3.232, 22.235], [3.445, 5.893, 23.342], [4.77, 5.867, 19.251], [8.696, 1.794, 23.764], [6.95, 4.639, 21.756], [7.658, 1.293, 19.062], [5.254, 3.5, 20.138], [4.463, 6.446, 13.728], [5.833, 5.414, 15.271], [5.202, 3.199, 14.066], [3.593, 4.498, 14.177], [1.682, 4.803, 13.059], [3.664, 2.44, 18.39], [8.218, 3.166, 19.837], [2.487, 9.393, 16.781], [5.726, 4.637, 12.649], [8.351, 7.337, 18.394], [8.93, 2.173, 17.229], [6.259, 2.071, 17.515], [10.411, 4.052, 12.905], [2.422, 10.079, 14.881], [2.615, 0.892, 13.44], [2.499, 6.76, 13.335], [9.716, 0.905, 19.413], [7.561, 4.796, 15.878], [3.87, 9.51, 10.393], [1.206, 7.904, 15.888], [1.268, 8.371, 13.872], [4.315, 7.403, 15.43]]}, "structure_after_r2SCAN": {"cell_angstrom": [10.5, 10.5, 29.0], "elements": "Si O O O O Si Si O O O Si O Si O O Si Si O Si Si O O O O O O O Si O O Si O O O O O O O Si O Si Si O O Si O Si O O O O Si O O O O Si O O O Si O O Si O O Si O O Si Si Si O Hf Hf O O O O O O O O Hf O Hf O O O O O Hf O Hf O Hf O O O O O Hf Hf O O Hf Hf O O O O O Hf Hf O O O O Hf Hf O O O O Hf Hf O O O O Hf Hf O O Hf Hf O Hf Hf O O O Hf O Zr O Zr O Sc O O Sc O Sc O O O O Zr O O Sc O O Zr O", "tags": "0000010110110111001010101011001011000011011001010110110111100001101001002212221211111122212121211221211122121112221111221221121112222221122122111111111111111111111111", "positions_angstrom": [[2.89, 8.423, 5.806], [7.888, 6.806, 6.154], [8.286, 2.009, 7.132], [9.665, 8.575, 5.658], [4.387, 8.602, 5.23], [8.781, 10.006, 12.995], [6.776, 9.222, 8.687], [4.247, 3.515, 9.784], [7.885, 3.372, 12.02], [8.072, 8.752, 7.823], [4.286, 1.832, 16.984], [9.582, 4.102, 10.182], [1.938, 3.24, 6.873], [7.287, 10.539, 9.461], [7.744, 5.897, 12.965], [8.819, 5.513, 9.927], [1.843, 8.073, 8.347], [3.144, 2.26, 6.393], [8.881, 7.023, 12.534], [1.388, 6.0, 6.348], [6.151, 1.981, 10.586], [4.971, 0.527, 5.64], [2.382, 9.356, 12.341], [1.742, 9.541, 5.448], [7.262, 5.368, 10.433], [8.966, 5.626, 8.342], [9.393, 6.655, 10.994], [7.063, 4.787, 11.933], [0.643, 9.047, 7.806], [0.4, 2.81, 6.568], [0.627, 1.288, 10.047], [2.182, 4.626, 6.11], [10.079, 7.05, 13.653], [6.619, 2.825, 14.655], [7.006, 9.18, 5.395], [5.868, 2.868, 6.085], [1.496, 6.551, 7.879], [10.315, 5.756, 6.05], [2.336, 9.308, 10.742], [6.146, 8.242, 9.808], [8.16, 8.385, 6.229], [6.89, 0.571, 10.936], [8.19, 0.566, 11.89], [10.125, 0.452, 6.178], [8.85, 5.644, 6.719], [2.104, 1.946, 10.333], [0.329, 9.528, 6.268], [1.933, 7.964, 9.941], [4.987, 1.571, 8.144], [10.41, 9.927, 13.056], [1.076, 10.275, 10.378], [9.874, 1.693, 7.15], [10.255, 1.913, 11.286], [5.883, 10.067, 11.7], [2.157, 7.042, 5.37], [4.848, 7.634, 12.022], [5.158, 8.803, 10.987], [2.157, 4.454, 11.08], [8.227, 8.516, 12.576], [5.635, 9.435, 7.56], [4.702, 1.822, 6.552], [6.578, 3.609, 8.446], [3.113, 8.473, 7.423], [9.484, 3.333, 11.612], [8.21, 0.047, 14.418], [1.97, 3.516, 8.458], [2.631, 3.464, 9.94], [10.328, 1.296, 8.634], [8.047, 4.34, 6.254], [5.503, 2.664, 9.25], [7.188, 3.207, 6.976], [5.518, 9.542, 5.947], [2.967, 2.103, 21.556], [9.966, 0.633, 22.949], [-0.131, 6.313, 16.13], [6.462, 2.102, 21.56], [4.711, 4.59, 23.325], [4.717, 7.031, 23.376], [3.312, 8.248, 17.552], [4.718, 9.84, 23.322], [0.991, 3.336, 19.526], [6.034, 7.753, 17.378], [4.631, 8.469, 19.77], [2.937, 7.468, 19.344], [10.112, 4.445, 17.577], [-0.462, 9.612, 19.27], [9.963, 4.63, 21.368], [9.961, 7.354, 21.563], [9.972, 9.882, 21.364], [1.575, 2.675, 13.845], [1.219, 9.837, 23.32], [4.627, 6.39, 16.689], [2.964, 4.631, 21.37], [3.009, 4.235, 19.026], [9.964, 2.105, 21.562], [6.364, 4.727, 19.297], [1.659, 5.863, 19.318], [2.964, 7.352, 21.566], [8.212, 4.59, 23.324], [8.327, 8.653, 19.435], [6.469, 7.35, 21.557], [-0.153, 2.276, 17.974], [7.358, 1.224, 15.739], [8.103, 5.869, 19.362], [1.218, 1.778, 23.372], [2.967, 0.632, 22.947], [2.185, 3.568, 15.684], [8.21, 7.034, 23.383], [3.9, 1.513, 12.866], [5.514, 0.498, 19.285], [8.419, 6.298, 15.995], [2.97, 9.876, 21.365], [6.465, 5.884, 22.952], [8.213, 3.22, 21.851], [3.073, 4.994, 16.98], [0.942, 2.277, 16.428], [0.61, 10.52, 17.794], [6.324, 5.081, 17.321], [6.463, 0.635, 22.951], [8.214, 8.47, 21.848], [3.981, 2.42, 15.477], [1.212, 4.586, 23.324], [8.218, 9.843, 23.316], [10.057, 7.075, 18.03], [-0.315, 5.376, 19.294], [1.214, 8.468, 21.848], [3.95, 0.226, 16.958], [6.963, 10.374, 17.209], [0.962, 5.037, 15.115], [4.712, 1.783, 23.378], [4.714, 3.222, 21.85], [4.717, 8.468, 21.849], [1.208, 7.029, 23.378], [6.465, 9.88, 21.367], [9.96, 5.882, 22.954], [5.174, 9.474, 18.093], [1.244, 8.558, 19.758], [1.215, 3.22, 21.848], [2.962, 5.882, 22.956], [4.349, 5.916, 18.959], [8.212, 1.783, 23.378], [6.466, 4.628, 21.369], [7.13, 1.38, 18.78], [4.785, 3.486, 19.742], [4.221, 6.407, 13.473], [5.511, 5.532, 14.986], [4.809, 3.054, 13.63], [3.363, 4.465, 13.911], [1.468, 4.786, 12.926], [3.166, 2.581, 17.85], [7.712, 3.221, 19.521], [2.019, 9.685, 16.629], [5.538, 4.601, 12.409], [7.938, 7.253, 17.96], [8.562, 2.173, 16.896], [5.863, 2.174, 17.214], [10.138, 4.181, 12.765], [2.031, 10.224, 14.722], [2.011, 0.945, 13.153], [2.23, 6.732, 13.055], [9.116, 0.92, 19.158], [7.164, 4.75, 15.553], [3.863, 9.537, 10.267], [0.938, 8.046, 15.796], [1.222, 8.352, 13.784], [3.913, 7.445, 15.1]]}, "run_times": ["melt and quench of 2 cells with the learned potential PET-MAD, 64 runs (166 atoms): 2,042 to 5,586 s each on 4 vCPUs (AMD EPYC, Intel Xeon).", "r²SCAN relaxation, 128 runs (166 atoms): 121 to 901 s each on 16 vCPUs (AMD EPYC, Intel Xeon).", "HSE06 single point, 4 runs (166 atoms): 577 to 1,641 s each on 16 vCPUs (AMD EPYC, Intel Xeon)."]}